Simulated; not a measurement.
{"formula": "GeS", "space_group": "Cmcm", "property": "orbital make-up of the electronic states", "method": {"name": "r²SCAN+rVV10, with Löwdin's projections of the states", "program": "our DFT code", "known_error": "In our tests on 61 crystals, our DFT code and VASP agreed within 0.05 eV on a centre and 1 point on a share nine times in ten, but another choice of orbitals often changes a share by 10 to 60% of itself, and typically moves a centre by 0.1 eV, or by 0.3 for an early metal's d and 0.7 for a metal's p."}, "notes": ["Our DFT code projects the states on free atoms' orbitals, made orthogonal by Löwdin's method, and our own script averages over energy, so counts and shares are approximate.", "A shell's centre is the mean energy of the middle 80% of its filled states, over all its element's atoms, and its marks are the means around their 10% and 90% points. Its count includes its share of the bonds, so a formally empty shell has one too.", "Energies are from the valence-band top, and states are counted down to −17 eV. A shell may have gaps between its marks, so its centre is a mean and needn't be a level. Weight in a distant band can pull a mark far out, and the centre too.", "The shares of the highest filled and the lowest empty state are means over any states that are degenerate with them. Those within 0.3 eV can differ, since a flatter band nearby can outweigh that state.", "The rest of the states lies in shells that aren't named, such as most elements' outer s, or in no orbital, as between the atoms."], "caution": "The crystal's structure or ground state is in some doubt; see the notes after the results.", "values": {"filled_shells": {"Ge 4s": {"electrons_per_atom": 1.8, "centre_eV": -6.87, "lower_mark_eV": -11.5, "upper_mark_eV": -1.2}, "Ge 4p": {"electrons_per_atom": 1.9, "centre_eV": null, "lower_mark_eV": null, "upper_mark_eV": -1.4}, "S 3p": {"electrons_per_atom": 4.5, "centre_eV": -3.56, "lower_mark_eV": -7.6, "upper_mark_eV": -1.1}}, "shares_within_0.3_eV_of_the_valence_band_top_percent": {"S 3p": 55, "Ge 4s": 30, "Ge 4p": 13, "the rest": 2}, "shares_within_0.3_eV_of_the_conduction_band_bottom_percent": {"Ge 4p": 73, "Ge 4s": 10, "S 3p": 5, "the rest": 12}, "shares_of_the_highest_filled_state_percent": {"S 3p": 58, "Ge 4s": 33, "Ge 4p": 8, "the rest": 1}, "shares_of_the_lowest_empty_state_percent": {"Ge 4p": 77, "Ge 4s": 8, "S 3p": 1, "the rest": 13}}, "structure": {"cell": {"a": 3.854, "b": 10.839, "c": 3.841}, "sites": [["Ge", "4c", 0, 0.1351, 0.25], ["S", "4c", 0, 0.3523, 0.25]], "relaxed_in": "r²SCAN+rVV10", "starting_structure": "a calculated one from the Alexandria database"}, "ground_state": {"method": "r²SCAN+rVV10", "program": "our DFT code", "energy_above_hull_meV_per_atom": 88, "magnetic_order": "none"}, "notes_on_the_results": {"notes": ["Part of Ge 4p lies far down, among the s bands, which pull its lower mark down to −13.8 eV, and can pull its centre too, which comes out at −4.94 eV, so neither is given as a value.", "The remaining notes are on the crystal's structure and ground state.", "Another structure of this formula, a measured one (COD 2107064) in space group Pnma, lies 68 meV per atom below the crystal.", "At its size, the gap in r²SCAN+rVV10 is typically 20 to 40% too narrow, by our tests, and can be under half the real one."]}, "run_times": {"this_property": ["Our DFT code, r²SCAN+rVV10 single point with density of states (4 atoms, 8×8×8 k-mesh, 15×15×15 k-mesh for the density of states): 8 s on 16 vCPUs (AMD EPYC)."]}}